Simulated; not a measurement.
{"formula": "OsP2", "space_group": "Pnnm", "property": "an insulator's quasiparticle gap, as photoemission measures it", "method": {"name": "G₀W₀, starting from the crystal as relaxed in r²SCAN", "program": "dft", "settings": {"start": "HSE06"}, "as_run": ["G₀W₀ from HSE06, by the DFT code, on the structure that r²SCAN relaxed in the DFT code, with the screening's full dependence on frequency and without spin–orbit coupling or phonons."], "by_quantity": ["band gap, least direct gap: G₀W₀ from HSE06"], "in_general": "One step of many-body perturbation theory corrects a starting functional's band edges for screened exchange and correlation. Excitons, phonons and spin–orbit coupling, which usually lower absorption edges, are left out. Started from r²SCAN it averaged 0.1 eV above 24 simple solids' measured gaps, and started from HSE06 0.3, scattering by 0.2. From r²SCAN, shallow filled d levels left gaps too narrow, by 1.4 eV in CuCl and 0.5 in ZnO, probably partly because our basis is incomplete. The DFT code calculates the quasiparticle levels. Our own scripts extrapolate them in plane waves and k-points, interpolate the corrections onto the crystal's denser bands, and for heavy atoms may estimate spin–orbit coupling from its effect in r²SCAN."}, "notes": ["G₀W₀ from HSE06, by the DFT code, on the structure that r²SCAN relaxed in the DFT code, with the screening's full dependence on frequency and without spin–orbit coupling or phonons."], "caution": "Some of these results are doubtful; see the notes after them.", "values": {"band_gap_by_G₀W₀_from_HSE06_in_eV": 1.33, "least_direct_gap_by_G₀W₀_from_HSE06_in_eV": 1.68, "excess_of_the_least_direct_gap_over_the_band_gap_by_G₀W₀_from_HSE06_in_eV": 0.35}, "structure": {"cell": {"a": 5.101, "b": 5.909, "c": 2.943}, "sites": [["Os", "2a", 0, 0, 0], ["P", "4g", 0.1633, 0.3729, 0]], "relaxed_in": "r²SCAN", "starting_structure": "a measured one from the Crystallography Open Database"}, "notes_on_the_results": {"notes": ["Band gap by G₀W₀: 1.33 eV, indirect, from a point near k = (0, 0.37, 0.19) to a point near k = (0, 0, 0.17). The least direct gap is 1.68 eV, at a point near k = (0, 0.23, 0.19). Here k is in the reciprocal axes of the conventional cell.", "In HSE06, G₀W₀'s two edge states lie 1.42 eV apart. With bare exact exchange in place of HSE06's exchange and correlation they would lie 6.3 eV apart, so screening takes back 5.0 eV. The quasiparticles' weights Z are 0.79 at the top and 0.80 at the bottom.", "Convergence: 128 k-points, with the screening and the empty bands cut off at 100 eV, give an unconverged 1.27 eV. Extrapolating the mesh, from 64 and 128 points, changes that by 0.00 eV. Extrapolating the basis, by runs with harder PAW files and cutoffs of up to 400 eV on a coarser mesh, from r²SCAN, and by a remainder that is fitted to higher cutoffs in small cells, changes it by +0.06 eV. An edge lies between the mesh's points, where the correction is interpolated. The numerical error is about ±0.08 eV, mostly from the basis.", "Spin–orbit coupling narrows r²SCAN's gap by 0.03 eV."], "on_the_method": {"caveats": ["An edge lies between the mesh's points, where the correction is interpolated. The numerical error is about ±0.08 eV, mostly from the basis."], "uncertainty_of_the_calculation": {"band gap": "0.08 eV"}}}, "run_times": {"this_calculation": ["G₀W₀@HSE06 quasiparticle energies with their ground state (6 atoms, 64 k-points, 227 bands, 100 eV screening cutoff): 56 s on 4 vCPUs (Intel Xeon).", "G₀W₀@HSE06 quasiparticle energies with their ground state (6 atoms, 128 k-points, 227 bands, 100 eV screening cutoff): 28 s on 16 vCPUs (Intel Xeon).", "G₀W₀@r²SCAN quasiparticle energies with their ground state, 4 runs (6 atoms, 6 k-points): from 7 s (227 bands, 100 eV screening cutoff) to 58 s (1,637 bands, 400 eV screening cutoff) on 4 vCPUs (Intel Xeon), summing to 94 s.", "r²SCAN single point with band energies, 2 runs (6 atoms, 270 k-points): 7 s (bands at 4 k-points) and 8 s (bands at 36 k-points) on 4 vCPUs (Intel Xeon).", "r²SCAN+SOC single point with band energies (6 atoms, 168 k-points, with a search for the band edges over many further k-points): 6 s on 16 vCPUs (AMD EPYC).", "Together these used 20 vCPU-minutes."]}}